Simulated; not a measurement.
{"formula": "La2CoP", "space_group": "Amm2", "property": "magnetic moments under pressure", "method": {"name": "r²SCAN, from cells of slightly less and more volume with the shape and atoms relaxed, at 0 K", "program": "dft", "known_error": "In our tests of r²SCAN on three strongly magnetic metals, the net moment's fall with pressure was within 12% of the measured one in two of them, but three times too small in YFe₂, and in 29 crystals whose d ln m/d ln V was 1 or more, another meta-GGA found no magnetic order in half, and typically differed by a factor of two in the rest."}, "notes": ["The remaining notes are on the crystal's structure and ground state.", "r²SCAN puts the magnetic metals Cr, Fe and Co too low in energy beside many of their compounds, so one that has been made can seem unstable, most of all where that element is among its competing phases.", "r²SCAN can give a metal moments that are too large, or that the real one lacks, and can choose the wrong order."], "values": {"log_moment_slope_with_log_volume": 1.39, "hydrostatic_bulk_modulus_GPa": 54.4}, "structure": {"cell": {"a": 4.1, "b": 4.193, "c": 11.263}, "sites": [["La", "2a", 0, 0, 0], ["La", "2b", 0.5, 0, 0.2749], ["Co", "2a", 0, 0, 0.6996], ["P", "2b", 0.5, 0, 0.5717]], "relaxed_in": "r²SCAN", "starting_structure": "a calculated one from the Alexandria database"}, "ground_state": {"method": "r²SCAN", "program": "dft", "energy_above_hull_meV_per_atom": 154, "magnetic_order": "ferrimagnetic"}, "notes_on_the_results": {"notes": ["With 2% less and more volume (steps of 0.02 in ln V), and the shape and atoms relaxed, in the same magnetic order, the pressure changes by +1.12 and −1.06 GPa, which is a bulk modulus of 54.4 GPa. Each 1% of volume changes a by 0.29%, b by 0.19% and c by 0.52%.", "The integral of the spin density's size, which is 0.71 μB per atom, changes by −3.01% when squeezed and by +2.57% when stretched, so d ln m/d ln V is 1.39. The net moment changes by −0.002 and +0.003 μB per formula unit."]}, "run_times": {"this_property": ["r²SCAN relaxation in a fixed cell, 6 runs (4 atoms, 2,048 k-points, spin-polarised): from 55 s (2 steps) to 2.3 min (4 steps) on 16 vCPUs (Intel Xeon), summing to 9.0 min."]}}